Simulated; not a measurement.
{"material": "amorphous SiO₂/largely crystalline HfO₂ with an oxide layer of 75% Sn and 25% W", "family": "dipole layers between amorphous silica and largely crystalline hafnia", "design": {"dopant": "Sn", "codopant": "W", "share": 25}, "added_cations_1e14_per_cm2": {"Sn": 5.44, "W": 1.81}, "method": "Learned potentials made this structure. NEP89 quenched the two films, and PET-MAD relaxed them, and then, with every mass set to 25 u, melted the middle of the stack at 5000 K, held it at 3200 K for 4.5 ps, cooled it to 1400 K in 9 ps and then to 100 K, and relaxed it. r²SCAN at 500 eV (PAW, Γ point, dipole correction) then relaxed it for up to 12 steps, towards 0.12 eV/Å. Atoms tagged 0 stayed where the potentials put them, and those tagged 2 moved as one body. The undoped stacks' and crystalline oxides' values were calculated beforehand in the DFT code, with the same PAW files. A threshold shift is the vacuum step of a blank, which is the same stack with a layer of HfO₂, less this stack's.", "check_against_measurements": "This method missed its check: for six elements, differences between mean shifts were 0.32 V off, where 0.25 was allowed and predicting no change gives 0.44. That supports a large change's direction, and not its size. The other quantities are unchecked. No measured shift was compared for Sn. No measured shift was compared for W.", "limits": "There is no silicon channel, gate metal or fixed charge, and the layer was put at the interface by hand. The potentials have no explicit long-range electrostatics. PET-MAD's energies favour large dipoles more than r²SCAN's do, so it probably exaggerates differences between layers. The slab's free faces can set its gap. The melt's height is fixed by an assumed volume for each oxide, which the added thickness mostly repeats.", "note": "This is one small glass. Its step scatters from glass to glass by 0.6 to 1.2 V, depending on the layer, so only the mean of many is a prediction. A state's shares are as the DFT code divides it among the atoms, and another division would give other shares.", "zero_of_the_shifts": "The blank only adds HfO₂ to HfO₂, which should shift nothing, yet its vacuum step lies 0.26 ± 0.05 V from that of the stack with no layer, for an unknown cause. So the zero of these shifts is unsure by about that much, and those from the blank were mostly more negative than the measured ones. This layer's mean shift is negative from the blank and positive from the stack with no layer, so the calculation doesn't show which way it moves a threshold.", "threshold_shift_of_all_cells_V": {"mean": -0.111, "standard_error": 0.076, "cells": 116, "mean_from_the_stack_with_no_layer": 0.153}, "r2SCAN": {"vacuum_step_hafnia_less_silica_eV": -1.452, "slab_gap_eV": 2.241, "highest_filled_state_shares": {"O": 0.96, "Si": 0.01, "Hf": 0.02, "Sn": 0.02, "W": 0.0}, "lowest_empty_state_shares": {"O": 0.44, "Si": 0.0, "Hf": 0.01, "Sn": 0.15, "W": 0.39}, "threshold_shift_V": -0.472, "largest_force_left_eV_per_angstrom": 0.058, "dopants": {"Sn": {"effective_coordination_number": 5.07, "oxygen_bond_angstrom": 2.039, "share_of_its_oxygens_on_Si": 0.17, "share_of_its_oxygens_on_Hf": 0.52}, "W": {"effective_coordination_number": 4.19, "oxygen_bond_angstrom": 1.827, "share_of_its_oxygens_on_Si": 0.0, "share_of_its_oxygens_on_Hf": 0.33}}, "Si_O_Si_bridges": 46, "oxygens_on_one_Si": 4, "O_O_bonds": 0}, "structure_from_the_learned_potentials": {"cell_angstrom": [10.5, 10.5, 30.0], "elements": "O O O O O Si O Si O O O O Si O Si O Si O Si O O O O Si O Si Si Si O Si O O O Si O Si Si O Si Si O O Si O O Si O Si O O O O O O O Si Si O O O O Si O O O O O O Si O O Si O O O O Hf O Hf Hf Hf Hf O O O O O O O Hf O O O O O O Hf O Hf Hf O O O O O O Hf O O O O Hf O Hf O O O Hf O Hf O O O O Hf O O O O O Hf Hf Hf O O Hf Hf O O Hf O Hf Hf Hf Sn O Sn O O O O O Sn O Sn W O Sn O O O Sn O O O O O W O O", "tags": "11101000101010011001111111101001000111111101001000110011101000000100001011211122222121222121112122121111212211212121222222112212221211111211211211111111111111111111111111", "positions_angstrom": [[3.728, 2.08, 10.21], [2.419, 7.898, 10.204], [5.528, 5.778, 11.703], [7.817, 4.798, 8.181], [0.044, 4.342, 12.387], [1.522, 1.25, 6.43], [5.402, 3.393, 7.924], [4.64, 0.647, 6.561], [6.112, 10.159, 13.101], [2.52, 8.545, 5.61], [3.946, 4.79, 9.92], [1.077, 5.396, 6.911], [4.28, 0.688, 9.563], [9.558, 6.74, 8.142], [8.636, 4.002, 7.025], [9.71, 0.847, 9.644], [2.88, 7.887, 11.778], [3.071, 0.876, 6.316], [10.462, 2.067, 8.784], [4.241, 8.747, 11.958], [3.602, 6.922, 14.785], [7.376, 6.548, 9.879], [3.893, 0.963, 12.581], [9.575, 5.573, 11.971], [9.616, 1.991, 11.952], [0.962, 9.788, 13.459], [4.862, 10.232, 12.098], [1.106, 8.886, 6.328], [7.971, 5.432, 12.245], [4.436, 5.568, 5.929], [0.708, 10.421, 5.867], [0.491, 3.058, 9.968], [4.964, 9.688, 5.928], [10.241, 6.297, 6.723], [1.336, 2.779, 5.825], [7.433, 9.311, 12.647], [4.084, 5.149, 11.494], [8.16, 10.226, 11.513], [3.342, 2.295, 11.796], [9.529, 0.521, 11.262], [3.039, 6.279, 12.023], [9.667, 5.516, 10.329], [2.011, 4.146, 6.457], [0.136, 10.149, 12.092], [1.316, 8.785, 7.954], [4.153, 4.334, 8.409], [8.246, 8.992, 13.975], [5.995, 3.208, 6.4], [0.04, 7.7, 5.945], [4.352, 5.691, 7.55], [1.959, 8.65, 12.866], [6.862, 8.068, 18.481], [7.597, 3.036, 6.294], [9.241, 5.176, 6.056], [2.975, 10.249, 9.448], [0.353, 2.977, 11.587], [6.952, 6.429, 11.444], [9.753, 3.099, 7.766], [6.963, 7.926, 11.994], [5.626, 4.54, 5.535], [3.855, 8.33, 7.849], [4.02, 8.399, 6.219], [4.667, 7.1, 5.483], [5.421, 1.825, 5.796], [1.115, 1.322, 7.975], [5.366, 0.114, 10.604], [2.792, 3.655, 7.81], [5.012, 0.698, 8.146], [2.661, 8.774, 8.871], [3.067, 4.83, 5.415], [3.951, 3.724, 12.273], [8.626, 5.834, 9.111], [3.899, 0.009, 18.821], [3.925, 2.48, 19.049], [2.172, 1.94, 24.584], [3.862, 5.346, 19.186], [3.886, 9.297, 20.483], [5.619, 8.126, 20.702], [7.421, 8.338, 24.157], [2.17, 5.752, 23.061], [0.421, 8.339, 24.159], [0.421, 3.088, 24.159], [7.421, 6.865, 22.769], [7.47, 0.09, 19.021], [0.42, 9.59, 22.574], [7.478, 6.88, 15.544], [0.422, 1.616, 22.769], [5.672, 7.193, 24.583], [0.422, 4.339, 22.576], [5.508, 6.667, 19.246], [9.169, 9.632, 24.53], [3.83, 7.845, 18.816], [1.945, 5.49, 20.952], [9.183, 4.811, 16.951], [9.17, 1.94, 24.582], [5.96, 2.961, 20.38], [3.922, 8.338, 24.16], [7.42, 1.615, 22.768], [5.765, 1.407, 19.082], [5.67, 5.751, 23.061], [9.23, 5.364, 20.927], [0.436, 2.523, 18.909], [5.756, 5.463, 20.94], [9.06, 8.164, 20.501], [2.17, 7.191, 24.585], [9.253, 0.215, 20.901], [5.67, 0.502, 23.058], [9.171, 7.191, 24.584], [5.571, 0.225, 20.837], [2.16, 8.158, 20.768], [3.919, 4.338, 22.578], [0.29, 9.088, 20.527], [7.42, 9.589, 22.573], [2.18, 6.663, 19.324], [3.919, 9.588, 22.575], [0.711, 5.178, 18.696], [2.168, 9.633, 24.533], [2.17, 0.503, 23.059], [0.421, 6.866, 22.77], [9.171, 0.503, 23.058], [5.671, 1.942, 24.583], [5.67, 4.383, 24.535], [9.231, 8.254, 16.647], [9.228, 2.349, 15.264], [7.421, 3.087, 24.159], [3.921, 1.616, 22.77], [2.302, 6.287, 17.118], [3.92, 6.864, 22.773], [7.418, 4.338, 22.576], [2.168, 4.382, 24.536], [7.546, 4.312, 20.444], [9.171, 5.752, 23.06], [7.396, 9.192, 20.441], [6.6, 3.657, 15.724], [2.142, 2.98, 20.717], [2.158, 1.476, 19.289], [4.02, 3.9, 20.496], [9.17, 4.381, 24.532], [2.317, 0.264, 20.922], [9.264, 1.285, 19.126], [5.671, 9.633, 24.532], [0.351, 4.042, 20.456], [7.506, 1.901, 16.155], [3.921, 3.087, 24.16], [9.42, 7.557, 14.629], [1.113, 3.625, 16.141], [3.849, 0.055, 16.8], [7.001, 5.25, 18.658], [7.292, 10.472, 15.946], [2.476, 8.966, 16.576], [0.295, 6.284, 15.488], [4.973, 8.884, 16.327], [0.519, 1.655, 15.708], [9.004, 2.89, 20.408], [0.428, 9.236, 17.146], [3.703, 7.317, 16.417], [1.766, 2.381, 12.083], [7.189, 8.694, 16.625], [5.361, 1.325, 17.014], [0.536, 10.43, 19.034], [5.192, 6.33, 17.01], [7.072, 5.254, 16.652], [9.927, 0.506, 16.963], [0.695, 7.93, 18.667], [2.16, 1.171, 16.989], [7.683, 2.321, 18.101], [1.44, 0.666, 14.232], [0.42, 5.105, 16.829], [0.308, 9.031, 14.769], [9.992, 6.874, 12.829]]}, "structure_after_r2SCAN": {"cell_angstrom": [10.5, 10.5, 30.0], "elements": "O O O O O Si O Si O O O O Si O Si O Si O Si O O O O Si O Si Si Si O Si O O O Si O Si Si O Si Si O O Si O O Si O Si O O O O O O O Si Si O O O O Si O O O O O O Si O O Si O O O O Hf O Hf Hf Hf Hf O O O O O O O Hf O O O O O O Hf O Hf Hf O O O O O O Hf O O O O Hf O Hf O O O Hf O Hf O O O O Hf O O O O O Hf Hf Hf O O Hf Hf O O Hf O Hf Hf Hf Sn O Sn O O O O O Sn O Sn W O Sn O O O Sn O O O O O W O O", "tags": "11101000101010011001111111101001000111111101001000110011101000000100001011211122222121222121112122121111212211212121222222112212221211111211211211111111111111111111111111", "positions_angstrom": [[3.788, 2.042, 10.225], [2.476, 7.824, 10.155], [5.64, 5.615, 11.743], [7.817, 4.798, 8.181], [0.104, 4.253, 12.359], [1.522, 1.25, 6.43], [5.402, 3.393, 7.924], [4.64, 0.647, 6.561], [6.214, 10.082, 13.076], [2.52, 8.545, 5.61], [4.008, 4.734, 9.935], [1.077, 5.396, 6.911], [4.314, 0.653, 9.568], [9.558, 6.74, 8.142], [8.636, 4.002, 7.025], [9.699, 0.836, 9.604], [2.996, 7.799, 11.699], [3.071, 0.876, 6.316], [10.462, 2.067, 8.784], [4.346, 8.678, 11.887], [4.014, 6.656, 14.507], [7.417, 6.532, 9.927], [3.996, 0.887, 12.57], [9.682, 5.489, 11.882], [9.698, 1.874, 11.954], [1.08, 9.685, 13.311], [4.964, 10.161, 12.062], [1.106, 8.886, 6.328], [8.096, 5.396, 12.264], [4.436, 5.568, 5.929], [0.708, 10.421, 5.867], [0.534, 3.007, 9.977], [4.964, 9.688, 5.928], [10.241, 6.297, 6.723], [1.336, 2.779, 5.825], [7.528, 9.223, 12.606], [4.174, 5.053, 11.507], [8.222, 10.132, 11.452], [3.414, 2.221, 11.809], [9.588, 0.434, 11.202], [3.142, 6.207, 11.973], [9.696, 5.4, 10.256], [2.011, 4.146, 6.457], [0.228, 10.032, 11.959], [1.316, 8.785, 7.954], [4.153, 4.334, 8.409], [8.478, 8.877, 13.824], [5.995, 3.208, 6.4], [0.04, 7.7, 5.945], [4.352, 5.691, 7.55], [2.074, 8.545, 12.772], [7.152, 7.64, 18.217], [7.597, 3.036, 6.294], [9.241, 5.176, 6.056], [2.995, 10.226, 9.492], [0.419, 2.877, 11.588], [7.02, 6.35, 11.49], [9.753, 3.099, 7.766], [6.964, 7.842, 12.033], [5.626, 4.54, 5.535], [3.855, 8.33, 7.849], [4.02, 8.399, 6.219], [4.667, 7.1, 5.483], [5.421, 1.825, 5.796], [1.115, 1.322, 7.975], [5.438, 0.071, 10.57], [2.792, 3.655, 7.81], [5.012, 0.698, 8.146], [2.661, 8.774, 8.871], [3.067, 4.83, 5.415], [4.012, 3.646, 12.303], [8.626, 5.834, 9.111], [4.181, -0.402, 18.502], [4.188, 2.057, 18.772], [2.456, 1.426, 24.254], [4.152, 4.924, 18.832], [4.171, 8.843, 20.151], [5.899, 7.663, 20.415], [7.705, 7.824, 23.827], [2.454, 5.238, 22.732], [0.705, 7.825, 23.83], [0.706, 2.573, 23.829], [7.706, 6.351, 22.439], [7.742, -0.368, 18.661], [0.704, 9.075, 22.245], [7.745, 6.668, 15.281], [0.706, 1.102, 22.439], [5.956, 6.679, 24.253], [0.706, 3.825, 22.246], [5.794, 6.222, 18.955], [9.453, 9.118, 24.2], [4.126, 7.433, 18.494], [2.281, 4.997, 20.609], [9.472, 4.596, 16.618], [9.454, 1.426, 24.253], [6.214, 2.507, 20.098], [4.206, 7.824, 23.83], [7.704, 1.101, 22.439], [6.024, 0.989, 18.796], [5.954, 5.237, 22.731], [9.504, 4.883, 20.591], [0.706, 2.105, 18.588], [6.027, 4.986, 20.613], [9.347, 7.692, 20.161], [2.455, 6.677, 24.255], [9.529, -0.276, 20.559], [5.954, -0.012, 22.729], [9.455, 6.677, 24.254], [5.861, -0.249, 20.505], [2.443, 7.68, 20.445], [4.203, 3.823, 22.248], [0.57, 8.616, 20.2], [7.704, 9.074, 22.243], [2.478, 6.229, 18.997], [4.203, 9.074, 22.246], [1.008, 4.778, 18.368], [2.452, 9.119, 24.203], [2.454, -0.012, 22.73], [0.705, 6.352, 22.44], [9.455, -0.011, 22.728], [5.955, 1.428, 24.254], [5.954, 3.869, 24.205], [9.462, 8.017, 16.478], [9.459, 2.122, 15.102], [7.705, 2.573, 23.83], [4.205, 1.101, 22.44], [2.615, 5.947, 16.776], [4.205, 6.35, 22.443], [7.703, 3.824, 22.246], [2.452, 3.868, 24.206], [7.819, 3.82, 20.107], [9.455, 5.238, 22.73], [7.683, 8.731, 20.112], [6.822, 3.42, 15.455], [2.397, 2.509, 20.428], [2.432, 1.046, 19.007], [4.26, 3.487, 20.175], [9.454, 3.867, 24.203], [2.593, -0.226, 20.601], [9.526, 0.85, 18.814], [5.955, 9.119, 24.202], [0.626, 3.594, 20.125], [7.71, 1.663, 15.916], [4.205, 2.573, 23.83], [9.615, 7.396, 14.453], [1.374, 3.419, 15.771], [4.108, -0.246, 16.486], [7.288, 4.844, 18.346], [7.548, 10.237, 15.732], [2.78, 8.651, 16.272], [0.573, 6.157, 15.237], [5.284, 8.588, 16.112], [0.742, 1.451, 15.576], [9.295, 2.417, 20.121], [0.727, 8.93, 16.854], [4.03, 7.011, 16.151], [1.836, 2.296, 12.075], [7.449, 8.479, 16.451], [5.583, 1.045, 16.727], [0.831, 9.99, 18.725], [5.501, 5.998, 16.717], [7.38, 5.01, 16.342], [10.183, 0.214, 16.752], [1.004, 7.513, 18.296], [2.415, 0.85, 16.745], [7.913, 1.961, 17.88], [1.605, 0.534, 14.05], [0.715, 4.895, 16.507], [0.476, 8.904, 14.638], [10.179, 6.821, 12.634]]}, "run_times": ["melt and quench of 2 cells with the learned potential PET-MAD, 64 runs (170 atoms): 2,104 to 5,144 s each on 4 vCPUs (AMD EPYC, Intel Xeon).", "r²SCAN relaxation, 128 runs (170 atoms): 124 to 938 s each on 16 vCPUs (AMD EPYC, Intel Xeon).", "HSE06 single point, 3 runs (170 atoms): 432 to 1,078 s each on 16 vCPUs (AMD EPYC, Intel Xeon)."]}